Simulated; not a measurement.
{"material": "amorphous HfO₂", "defect": "Os in place of Hf", "method": "These results are calculated by density functional theory, in the hybrid HSE06 unless a key names another functional. The film is modelled by 6 periodic cells, with no surface, which were chosen from 12 for a low energy and a wide gap. First the learned potential PET-MAD-S 1.6 quenched them from the melt at about 70 K/ps, with springs to keep hot anions from pairing. r²SCAN then aged each by keeping whichever of over 100 local disturbances lowered it, and r²SCAN+rVV10 relaxed it to zero stress. Plain r²SCAN then relaxed its atoms once more. Each site is a random Hf atom of a cell. The film only relaxes about the defect, and isn't melted or annealed with it, so an impurity that was there during growth may be bonded otherwise. Our plane-wave PAW DFT code relaxed each charge at fixed volume and spin, first in r²SCAN (500 eV) from distorted starts and from the neighbouring charges' structures, and then in HSE06 (450 eV) from the best of those, at Γ. Spin–orbit coupling and zero-point motion are left out. Charged cells have Kumagai and Oba's correction, and vertical levels that of Gake et al., both in our own code, with the film's dielectric constants from perturbation theory in r²SCAN, at Γ in one to three of its cells.", "known_error": "In our tests, mostly on vacancies, H and main-group guests in oxides and nitrides, a site's thermodynamic level in HSE06 moved by 0.05 eV in VASP at the same structures (root mean square), by 0.2 in a cell four times as large, and by 0.2 with 60% more starts, which moved a mean of six sites by 0.1. Most hardly moved, and a few by 1 eV or more. Those starts moved HSE06's vertical levels by 0.4 eV, and formation energies in both HSE06 and r²SCAN by 0.2, apart from two sites in Si₃N₄. Where we compared them, HSE06's gaps of such cells lay from about 1.5 eV under measured ones (SiO₂ and AlN) to about 1 over (Nb₂O₅), so whether a level near an edge is in a real film's gap isn't settled.", "check_against_measurements": "In HSE06, eleven vertical levels in amorphous oxides were 0.9 eV from measured absorption, photoemission and detrapping energies (root mean square), which misses our bar of 0.6, though an absorption also has the attraction that these leave out. The error in a change was 1.2 eV, against 2.1 for predicting none. HSE06's thermodynamic levels in two silicate glasses failed against redox potentials in melts: under 80% of pairs were in order, and changes were worse than predicting none. A melt compensates each charge and these cells don't, and the errors follow the defect's charge, by about 1 eV for each unit.", "definitions": "A level is the Fermi level at which two relaxed charges are equal in energy, whatever barrier lies between them. A vertical level keeps the atoms of its first charge, and has no attraction between electron and hole. Each method's edges are its own highest filled and lowest empty levels of the same cell with nothing added. They can be tail states, and they and the film's own traps can lie on the miscoordinated atoms that a fast quench leaves. U is the level at which a charge gains an electron less that at which it loses one. It is given only at sites where every carrier is on or beside the defect, and the spin on the Os changes in both steps with no bond between anions made or broken, so its mean needn't be the difference of the mean levels. A carrier counts as spread if under about half of it lies in a sphere of 15 atoms' volume. So small a cell can't hold a shallow, hydrogen-like state. A state with no unpaired electron is spin-restricted. Each method has its own state of each charge, which is the lowest that it found, except that one with a spread carrier has to be 0.7 eV lower to count, and one with a carrier trapped elsewhere 0.5 eV. Charges that weren't tried can be lower, as the film itself can trap further carriers. A bond is any contact within 0.45 Å of the covalent radii's sum that no third atom bridges at over 80°. Formation energies have the Fermi level at the method's own valence edge, and exchange atoms with hcp Os and hcp Hf. They leave out what the glass itself gained, where undoing the defect shows a gain. If the Os held all the change, its formal valence would be the charge plus 4. An atom's spin or share is that in its Voronoi cell.", "charges_tried": ["+2", "+1", "0", "−1", "−2"], "site": "6 of 6", "place_angstrom": [3.18, 8.56, 7.41], "bonds_of_the_Hf_that_was_there_in_r2scan": "O at 2.02, O at 2.09, O at 2.10, O at 2.18, O at 2.22, O at 2.25, O at 2.35 Å", "the_host_cells_atoms_by_number_of_bonds_in_r2scan": {"Hf": {"5": 1, "6": 12, "7": 19, "8": 4}, "O": {"2": 3, "3": 42, "4": 25, "5": 2}}, "structure_before_relaxing_made_from_the_r2scan_host": {"lattice_angstrom": [[11.318, 0.218, -0.187], [0.216, 10.967, -0.018], [-0.187, -0.018, 10.689]], "positions_angstrom": {"Hf1": [10.1, 7.27, 6.88], "Hf2": [10.08, 7.34, -0.16], "Hf3": [4.22, 4.71, 1.27], "Hf4": [4.3, 5.72, 5.97], "Hf5": [0.74, 1.91, 9.26], "Hf6": [3.31, 7.65, 10.53], "Hf7": [9.92, 6.94, 3.65], "Hf8": [4.31, 1.42, 3.61], "Hf9": [8.03, 4.73, 6.18], "Hf10": [7.99, 10.23, 10.1], "Hf11": [1.18, 5.61, 9.34], "Hf12": [7.8, 1.91, 4.42], "Hf13": [5.63, 3.45, 8.88], "Hf14": [8.94, 9.8, 5.06], "Hf15": [10.22, 3.78, 3.94], "Hf16": [-0.33, 9.79, 8.67], "Hf17": [8.78, 4.35, 9.51], "Hf18": [6.71, 10.39, 2.45], "Hf19": [6.57, 7.14, 8.35], "Hf20": [2.04, 3.28, 3.38], "Hf21": [1.45, 6.5, 2.17], "Hf22": [1.15, 5.49, 5.66], "Hf23": [7.9, 4.55, 2.11], "Hf24": [3.75, 8.6, 3.21], "Hf25": [6.62, 7.55, 4.53], "Hf26": [10.22, 2.08, 1.03], "Hf27": [1.9, 0.21, 1.03], "Hf28": [3.78, 1.9, 6.77], "Hf29": [4.54, -0.04, 9.56], "Hf30": [0.54, 1.5, 5.99], "Hf31": [6.94, 7.34, 1.05], "Hf32": [6.18, 10.42, 6.59], "Hf33": [1.08, 9.06, 5.13], "Hf34": [10.05, 9.96, 1.89], "Hf35": [8.76, 1.84, 7.6], "O36": [9.69, 5.17, 2.56], "O37": [3.11, 9.21, 5.15], "O38": [9.78, 5.43, 5.28], "O39": [1.72, 8.12, 3.36], "O40": [7.88, 0.41, 6.14], "O41": [3.01, 9.28, 1.21], "O42": [3.91, 9.16, 9.28], "O43": [-0.02, 0.03, 1.91], "O44": [1.46, 3.71, 9.03], "O45": [4.67, 6.93, 7.61], "O46": [5.22, 1.12, 5.49], "O47": [6.82, 5.11, 8.75], "O48": [8.09, 9.11, 1.48], "O49": [5.84, 8.35, 2.53], "O50": [0.67, 3.43, 5.29], "O51": [7.43, 2.56, 8.99], "O52": [6.85, 9.63, 4.55], "O53": [2.89, 4.73, 4.82], "O54": [10.83, 1.2, 7.48], "O55": [6.56, 8.44, 6.69], "O56": [8.64, 3.49, 0.59], "O57": [6.64, 10.46, 8.54], "O58": [4.18, 3.32, 2.84], "O59": [8.41, 6.46, 7.53], "O60": [6.31, 1.42, 3.07], "O61": [10.65, 7.96, 8.67], "O62": [4.65, 7.15, 4.48], "O63": [10.56, 7.67, 1.81], "O64": [8.84, 0.55, 0.82], "O65": [4.28, 10.51, 7.26], "O66": [7.81, 4.04, 4.18], "O67": [8.43, 6.07, 0.42], "O68": [6.09, 5.48, 1.71], "O69": [6.28, 10.68, 0.41], "O70": [13.85, 1.58, 2.38], "O71": [8.97, 2.56, 2.78], "O72": [8.68, 7.77, 5.19], "O73": [9.27, 3.87, 7.57], "O74": [4.69, 10.48, 3.01], "O75": [0.48, 5.53, 3.71], "O76": [0.31, 5.68, 7.47], "O77": [3.1, 5.57, 10.33], "O78": [8.67, 10.98, 3.39], "O79": [-0.68, 5.29, -0.74], "O80": [1.95, 1.55, 7.47], "O81": [4.43, 3.86, 7.11], "O82": [10.03, 2.55, 9.59], "O83": [2.17, 4.61, 1.87], "O84": [4.95, 3.51, 10.67], "O85": [4.87, 1.65, 8.45], "O86": [10.4, 9.15, 3.78], "O87": [9.76, 2.22, 5.3], "O88": [2.78, 1.97, 4.98], "O89": [3.51, 6.84, 1.9], "O90": [2.57, 6.8, 6.28], "O91": [0.65, 10.94, 4.84], "O92": [10.21, 9.42, -0.15], "O93": [1.0, 6.91, 0.3], "O94": [5.38, 7.29, 10.3], "O95": [8.98, 0.03, 8.69], "O96": [7.32, 2.83, 6.29], "O97": [11.37, 7.46, 5.24], "O98": [12.01, 2.19, 11.05], "O99": [2.2, 7.41, 8.86], "O100": [10.13, 9.39, 6.61], "O101": [0.15, 2.76, 2.81], "O102": [7.8, 8.15, 9.74], "O103": [3.03, 0.9, 10.38], "O104": [7.86, 6.76, 3.06], "O105": [1.33, 9.34, 7.2], "O106": [0.72, -0.22, 9.83], "O107": [6.39, 5.84, 5.77], "Os108": [3.18, 8.56, 7.41]}}, "gap_in_hse06_ev": 5.61, "gap_in_r2scan_ev": 4.49, "levels": [{"charges": "+2/+1", "above_valence_edge_in_hse06_ev": 1.63, "below_conduction_edge_in_hse06_ev": 3.98, "above_valence_edge_in_r2scan_ev": 1.13}, {"charges": "+1/0", "above_valence_edge_in_hse06_ev": 2.9, "below_conduction_edge_in_hse06_ev": 2.71, "above_valence_edge_in_r2scan_ev": 2.27}, {"charges": "0/−1", "above_valence_edge_in_hse06_ev": 3.63, "below_conduction_edge_in_hse06_ev": 1.98, "above_valence_edge_in_r2scan_ev": 2.93}, {"charges": "−1/−2", "above_valence_edge_in_hse06_ev": 4.12, "below_conduction_edge_in_hse06_ev": 1.49, "above_valence_edge_in_r2scan_ev": 3.31}], "vertical_levels": [{"from_charge": "+2", "to_charge": "+1", "above_valence_edge_in_hse06_ev": 2.66, "below_conduction_edge_in_hse06_ev": 2.95}, {"from_charge": "+1", "to_charge": "+2", "above_valence_edge_in_hse06_ev": 0.64, "below_conduction_edge_in_hse06_ev": 4.97}, {"from_charge": "+1", "to_charge": "0", "above_valence_edge_in_hse06_ev": 3.84, "below_conduction_edge_in_hse06_ev": 1.77}, {"from_charge": "0", "to_charge": "+1", "above_valence_edge_in_hse06_ev": 1.9, "below_conduction_edge_in_hse06_ev": 3.71}, {"from_charge": "0", "to_charge": "−1", "above_valence_edge_in_hse06_ev": 4.68, "below_conduction_edge_in_hse06_ev": 0.93}, {"from_charge": "−1", "to_charge": "0", "above_valence_edge_in_hse06_ev": 2.56, "below_conduction_edge_in_hse06_ev": 3.05}, {"from_charge": "−1", "to_charge": "−2", "above_valence_edge_in_hse06_ev": 5.06, "below_conduction_edge_in_hse06_ev": 0.55}, {"from_charge": "−2", "to_charge": "−1", "above_valence_edge_in_hse06_ev": 3.18, "below_conduction_edge_in_hse06_ev": 2.43}], "u_by_charge_in_hse06_ev": {"+1": 1.27, "0": 0.73, "−1": 0.49}, "states_in_hse06": [{"charge": "+2", "unpaired_electrons": 2, "carriers": "on or beside the defect", "lowest_of_the_charges_tried_at_fermi_levels": "below 1.63 eV", "formation_energy_in_r2scan_ev": 5.96, "correction_included_in_hse06_ev": 0.17, "bonds_of_the_added_Os": "O at 1.81, O at 1.82, O at 1.88, O at 1.94, O at 1.96, O at 2.01 Å", "atoms_with_most_spin": [{"atom": "Os108", "spin": 1.27}, {"atom": "O37", "spin": 0.16, "from_the_added_atom_angstrom": 1.9, "bonds": "Os at 1.94, Hf at 2.19, Hf at 2.42, Hf at 2.47 Å"}, {"atom": "O42", "spin": 0.13, "from_the_added_atom_angstrom": 2.0, "bonds": "Os at 1.96, Hf at 2.02, Hf at 2.21 Å"}, {"atom": "O65", "spin": 0.12, "from_the_added_atom_angstrom": 1.8, "bonds": "Os at 1.81, Hf at 2.08 Å"}], "other_minima": [{"uncorrected_energy_over_this_in_hse06_ev": 0.2, "unpaired_electrons": 0}], "unpaired_electrons_tried_in_either_method": [0, 2], "starts": {"HSE06": 2, "r²SCAN": 12}, "largest_force_ev_per_angstrom": 0.025, "relaxed_positions_of_atoms_that_moved_over_0.15_angstrom": {"Hf2": [10.36, 7.28, -0.15], "Hf4": [4.18, 5.84, 6.1], "Hf5": [0.8, 1.77, 9.29], "Hf11": [1.42, 5.44, 9.15], "Hf20": [2.06, 3.44, 3.36], "Hf22": [1.19, 5.42, 5.81], "Hf24": [3.89, 8.56, 3.0], "Hf27": [1.8, 0.24, 1.14], "Hf28": [3.73, 2.32, 6.75], "Hf29": [4.46, 0.15, 9.77], "Hf33": [0.94, 8.89, 5.24], "O37": [2.45, 7.53, 6.05], "O39": [1.91, 8.21, 3.52], "O42": [3.77, 9.39, 9.19], "O44": [1.56, 3.56, 9.26], "O45": [4.56, 7.21, 7.64], "O46": [4.96, 1.07, 5.69], "O47": [6.78, 5.14, 8.94], "O53": [2.94, 5.0, 4.72], "O55": [6.74, 8.47, 6.76], "O57": [6.39, 10.53, 8.58], "O60": [6.28, 1.38, 3.23], "O62": [4.62, 7.41, 4.58], "O63": [10.75, 7.65, 1.87], "O65": [4.23, 9.66, 6.63], "O67": [8.61, 6.21, 0.39], "O68": [6.15, 5.48, 1.55], "O69": [6.23, 10.82, 0.52], "O76": [0.12, 5.64, 7.51], "O77": [3.28, 5.61, 10.24], "O81": [4.82, 3.99, 7.08], "O84": [4.94, 3.32, 10.71], "O85": [4.65, 1.66, 8.41], "O87": [9.86, 2.1, 5.22], "O88": [2.78, 2.19, 4.96], "O90": [2.57, 5.2, 7.28], "O91": [1.12, 10.82, 4.95], "O93": [1.18, 6.87, 0.26], "O94": [5.34, 7.44, 10.31], "O97": [11.29, 7.3, 5.23], "O100": [10.39, 9.39, 6.48], "O102": [7.63, 8.24, 9.69], "O103": [2.78, 0.97, 10.32], "O105": [1.53, 9.48, 7.32], "O106": [0.6, -0.3, 9.93], "Os108": [3.1, 8.58, 7.54]}}, {"charge": "+1", "unpaired_electrons": 3, "carriers": "on or beside the defect", "lowest_of_the_charges_tried_at_fermi_levels": "above 1.63 eV and below 2.90 eV", "formation_energy_in_r2scan_ev": 7.09, "correction_included_in_hse06_ev": 0.0, "bonds_of_the_added_Os": "O at 1.91, O at 1.92, O at 1.92, O at 1.94, O at 1.97, O at 2.02 Å", "atoms_with_most_spin": [{"atom": "Os108", "spin": 1.98}, {"atom": "O65", "spin": 0.23, "from_the_added_atom_angstrom": 1.9, "bonds": "Os at 1.91, Hf at 1.99 Å"}, {"atom": "O105", "spin": 0.16, "from_the_added_atom_angstrom": 1.9, "bonds": "Os at 1.92, Hf at 2.15, Hf at 2.29 Å"}, {"atom": "O37", "spin": 0.16, "from_the_added_atom_angstrom": 1.9, "bonds": "Os at 1.94, Hf at 2.20, Hf at 2.39, Hf at 2.42 Å"}], "unpaired_electrons_tried_in_either_method": [1, 3], "starts": {"HSE06": 1, "r²SCAN": 12}, "largest_force_ev_per_angstrom": 0.044, "relaxed_positions_of_atoms_that_moved_over_0.15_angstrom": {"Hf2": [10.34, 7.28, -0.14], "Hf4": [4.18, 5.85, 6.11], "Hf11": [1.41, 5.47, 9.15], "Hf20": [2.07, 3.45, 3.37], "Hf22": [1.2, 5.45, 5.82], "Hf24": [3.88, 8.57, 3.01], "Hf28": [3.76, 2.32, 6.73], "Hf29": [4.48, 0.14, 9.75], "Hf33": [0.95, 8.92, 5.31], "O37": [2.45, 7.5, 6.07], "O39": [1.92, 8.21, 3.54], "O42": [3.8, 9.38, 9.21], "O44": [1.55, 3.58, 9.28], "O45": [4.6, 7.2, 7.66], "O46": [5.03, 1.15, 5.64], "O47": [6.8, 5.12, 8.94], "O53": [2.95, 4.97, 4.75], "O55": [6.76, 8.47, 6.75], "O57": [6.42, 10.51, 8.57], "O62": [4.62, 7.41, 4.58], "O63": [10.75, 7.66, 1.88], "O65": [4.2, 9.78, 6.57], "O67": [8.6, 6.2, 0.42], "O68": [6.14, 5.48, 1.56], "O69": [6.25, 10.81, 0.5], "O76": [0.11, 5.65, 7.51], "O77": [3.28, 5.62, 10.25], "O81": [4.82, 3.99, 7.09], "O84": [4.94, 3.33, 10.7], "O85": [4.67, 1.65, 8.39], "O87": [9.85, 2.12, 5.23], "O88": [2.77, 2.16, 4.95], "O90": [2.57, 5.22, 7.3], "O91": [1.06, 10.84, 4.9], "O93": [1.15, 6.85, 0.29], "O94": [5.35, 7.44, 10.31], "O97": [11.29, 7.32, 5.24], "O100": [10.37, 9.39, 6.46], "O102": [7.67, 8.23, 9.7], "O103": [2.82, 0.98, 10.33], "O105": [1.47, 9.52, 7.31], "Os108": [3.11, 8.56, 7.56]}}, {"charge": "0", "unpaired_electrons": 2, "carriers": "on or beside the defect", "lowest_of_the_charges_tried_at_fermi_levels": "above 2.90 eV and below 3.63 eV", "formation_energy_in_r2scan_ev": 9.36, "bonds_of_the_added_Os": "O at 1.92, O at 1.95, O at 2.00, O at 2.01, O at 2.04, O at 2.06 Å", "atoms_with_most_spin": [{"atom": "Os108", "spin": 1.41}, {"atom": "O65", "spin": 0.21, "from_the_added_atom_angstrom": 1.9, "bonds": "Os at 1.92, Hf at 1.96 Å"}, {"atom": "O99", "spin": 0.1, "from_the_added_atom_angstrom": 2.0, "bonds": "Os at 1.95, Hf at 2.03, Hf at 2.14 Å"}], "unpaired_electrons_tried_in_either_method": [0, 2, 4], "starts": {"HSE06": 1, "r²SCAN": 14}, "largest_force_ev_per_angstrom": 0.057, "relaxed_positions_of_atoms_that_moved_over_0.15_angstrom": {"Hf2": [10.28, 7.31, -0.08], "Hf11": [1.27, 5.49, 9.35], "Hf13": [5.77, 3.4, 8.94], "Hf21": [1.53, 6.53, 2.31], "Hf22": [1.27, 5.41, 5.74], "Hf24": [3.86, 8.58, 3.0], "Hf27": [1.79, 0.25, 1.14], "Hf28": [3.65, 2.59, 6.79], "Hf29": [4.43, 0.16, 9.7], "Hf32": [6.03, 10.42, 6.56], "Hf33": [0.99, 8.87, 5.42], "O37": [2.45, 7.2, 6.12], "O39": [1.94, 8.19, 3.61], "O42": [3.76, 9.41, 9.23], "O44": [1.49, 3.6, 9.28], "O46": [4.98, 1.21, 5.7], "O47": [6.86, 5.12, 9.02], "O53": [2.92, 5.11, 4.46], "O55": [6.77, 8.49, 6.77], "O57": [6.38, 10.6, 8.54], "O60": [6.28, 1.39, 3.21], "O62": [4.62, 7.43, 4.56], "O63": [10.71, 7.7, 1.92], "O65": [4.21, 9.68, 6.55], "O67": [8.58, 6.22, 0.46], "O69": [6.2, 10.82, 0.48], "O74": [4.66, 10.48, 3.16], "O81": [5.12, 4.04, 7.06], "O85": [4.57, 1.77, 8.42], "O87": [9.88, 2.09, 5.2], "O88": [2.78, 2.22, 4.97], "O90": [2.76, 4.56, 6.9], "O91": [1.11, 10.79, 4.96], "O96": [7.45, 2.72, 6.22], "O97": [11.28, 7.29, 5.25], "O100": [10.33, 9.32, 6.51], "O102": [7.63, 8.25, 9.71], "O103": [2.78, 1.0, 10.35], "O105": [1.38, 9.38, 7.38], "O106": [0.6, -0.28, 9.95], "Os108": [3.14, 8.43, 7.54]}}, {"charge": "−1", "unpaired_electrons": 1, "carriers": "on or beside the defect", "lowest_of_the_charges_tried_at_fermi_levels": "above 3.63 eV and below 4.12 eV", "formation_energy_in_r2scan_ev": 12.29, "correction_included_in_hse06_ev": 0.17, "bonds_of_the_added_Os": "O at 1.93, O at 2.03, O at 2.03, O at 2.08, O at 2.10, O at 2.12 Å", "atoms_with_most_spin": [{"atom": "Os108", "spin": 0.77}], "other_minima": [{"uncorrected_energy_over_this_in_hse06_ev": 0.73, "unpaired_electrons": 3}], "unpaired_electrons_tried_in_either_method": [1, 3, 5], "starts": {"HSE06": 2, "r²SCAN": 20}, "largest_force_ev_per_angstrom": 0.02, "relaxed_positions_of_atoms_that_moved_over_0.15_angstrom": {"Hf4": [4.31, 5.89, 6.01], "Hf6": [3.25, 7.52, 10.54], "Hf8": [4.2, 1.27, 3.66], "Hf11": [1.19, 5.44, 9.36], "Hf24": [3.81, 8.68, 3.03], "Hf28": [3.67, 2.23, 6.72], "Hf33": [1.65, 8.97, 5.41], "O37": [3.29, 9.78, 4.61], "O39": [1.9, 7.93, 3.57], "O41": [2.82, 9.19, 1.26], "O42": [3.61, 9.22, 9.48], "O44": [1.54, 3.59, 8.94], "O46": [4.99, 1.12, 5.61], "O53": [2.92, 4.7, 5.05], "O63": [10.73, 7.61, 1.82], "O65": [4.28, 10.1, 7.31], "O74": [4.74, 10.56, 2.61], "O77": [3.14, 5.4, 10.37], "O81": [4.49, 4.03, 7.21], "O84": [5.01, 3.41, 10.77], "O85": [4.67, 1.67, 8.36], "O86": [10.17, 9.05, 3.66], "O88": [2.62, 1.9, 4.98], "O90": [2.57, 7.01, 6.18], "O91": [0.6, 10.65, 5.09], "O99": [2.23, 7.06, 8.77], "O100": [10.02, 9.35, 6.73], "O105": [1.35, 9.31, 7.47], "Os108": [3.14, 8.38, 7.69]}}, {"charge": "−2", "unpaired_electrons": 0, "carriers": "on or beside the defect", "lowest_of_the_charges_tried_at_fermi_levels": "above 4.12 eV", "formation_energy_in_r2scan_ev": 15.6, "correction_included_in_hse06_ev": 0.52, "bonds_of_the_added_Os": "O at 1.95, O at 2.06, O at 2.10, O at 2.12, O at 2.16, O at 2.52 Å", "other_minima": [{"uncorrected_energy_over_this_in_hse06_ev": 0.99, "unpaired_electrons": 2, "carriers": "some trapped elsewhere in the film"}], "unpaired_electrons_tried_in_either_method": [0, 2, 4], "starts": {"HSE06": 2, "r²SCAN": 15}, "largest_force_ev_per_angstrom": 0.041, "relaxed_positions_of_atoms_that_moved_over_0.15_angstrom": {"Hf24": [3.82, 8.68, 3.04], "Hf33": [1.66, 8.96, 5.45], "O37": [3.36, 9.71, 4.67], "O39": [1.89, 7.96, 3.54], "O41": [2.86, 9.23, 1.23], "O42": [3.66, 9.25, 9.39], "O74": [4.77, 10.58, 2.65], "O86": [10.19, 9.06, 3.68], "O90": [2.58, 6.93, 6.17], "O91": [0.69, 10.69, 5.07], "O99": [2.22, 7.14, 8.77], "O100": [9.99, 9.36, 6.73], "O105": [1.31, 9.37, 7.46], "Os108": [3.17, 8.36, 7.6]}}]}